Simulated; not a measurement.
{"formula": "Cu2HgGeSeS3", "space_group": "Cm", "property": "self-trapping of a carrier as a small polaron", "of": {"carrier": "electron"}, "method": {"name": "r²SCAN supercell at one k-point, searched from several distortions in PBEsol, with the carrier's self-interaction avoided by taking its energy from an orbital of the distorted, neutral cell and its forces from a run with a twentieth of it", "program": "VASP 6.6.1, with our DFT code for the permittivities", "known_error": "In 34 cases in oxides and halides, of which only three were free holes, it agreed with measurement on whether a carrier traps itself."}, "notes": ["A starting distortion around a single atom was calculated for Ge, Cu and Hg, and for no other element.", "Only a few of the crystal's bonds and sites were distorted, so a trap elsewhere isn't ruled out.", "The values leave out spin–orbit coupling.", "The remaining notes are on the crystal's structure and ground state.", "r²SCAN puts Cu's and Ag's filled d levels too high, so such a compound's gap is typically 0.6 to 1.1 eV too narrow, and can close."], "structure": {"cell": {"a": 7.894, "b": 7.877, "c": 6.596, "beta": 126.21}, "sites": [["Cu", "4b", 0, 0.2351, 0], ["Hg", "2a", 0.4911, 0, 0.4839], ["Ge", "2a", 0.9815, 0, 0.4806], ["Se", "2a", 0.3548, 0, 0.7649], ["S", "2a", 0.8938, 0, 0.7505], ["S", "4b", 0.3546, 0.2751, 0.2156]], "relaxed_in": "r²SCAN", "starting_structure": "a calculated one from the Open Quantum Materials Database"}, "values": {"trapping_energy_eV": 0.0}, "ground_state": {"method": "r²SCAN", "program": "our DFT code", "energy_above_hull_meV_per_atom": 24, "magnetic_order": "none"}, "notes_on_the_results": {"notes": ["The supercell has 48 atoms, and its images lie 10.3 Å apart. In that cell, at one mean-value k-point, away from Γ, VASP relaxed three starting distortions with PBEsol, in which none bound the electron, and then the likeliest of them with r²SCAN. In r²SCAN, at that k-point, the undistorted cell's lowest empty orbital is 39% on S, 24% on Hg, 17% on Cu, 11% on Se and 10% on Ge, counting only what lies within spheres about the atoms, which would miss much of it if it is s-like.", "No self-trapped electron was found. From the likeliest starting structure it spread too far to count as localised in both functionals, even when the forces that it exerts on the atoms were artificially increased. So the trapping energy is given as 0. A large polaron, wider than the cell, isn't ruled out."]}, "run_times": {"this_property": ["Our DFT code, r²SCAN single point (8 atoms, 60 k-points): 10 s on 4 vCPUs (AMD EPYC).", "Our DFT code, r²SCAN DFPT permittivity and Born charges with their ground state (8 atoms, 60 k-points): 2.8 min on 16 vCPUs (AMD EPYC).", "Our DFT code, r²SCAN DFPT Γ-point phonons with their ground state (8 atoms, 60 k-points): 13 min on 16 vCPUs (AMD EPYC)."]}}